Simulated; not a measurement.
{"title": "The residual resistivity of Ni2Si (δ phase) with Ni on sites of Si, 3.1 for each 100 of all its sites, which is 9% of its Si sites", "composition, at.%": {"Si": 30.2, "Ni": 69.8}, "the perfect crystal": "Ni2Si (δ phase), Pnma (62)", "series": ["The residual resistivity of Ni2Si (δ phase) with Ni on sites of Si", "The residual resistivity of Ni2Si (δ phase) with defects, about 3 for each 100 of all the crystal's sites", "The residual resistivity of silicides with the other element on sites of Si, about 3 for each 100 of all the crystal's sites"], "method": "The Kubo–Greenwood formula, summed by our own script on the levels and velocities of plane-wave PAW DFT in VASP 6.6.1, in r²SCAN, PBEsol and LDA, all on structures that PBEsol relaxed at 400 eV on 2×2×2 k-points. Each method has one self-consistent run on each cell, on 8 other inequivalent k-points, at 400 eV, with a Gaussian smearing of 0.1 eV and the PBE PAW datasets Si and Ni. These cells have no spin, since PBEsol, begun with parallel moments, had kept none over 0.15 μB by the end of its relaxation, though its iterations can lose weak ones. A periodic cell conducts perfectly by itself, so each one's conductivity, as a mean over directions, was summed with an added scattering rate η of 0.1 to 0.5 eV (a Lorentzian's half width), and fitted to 1/(ρ + aη) + cη. The result is the cells' mean ρ, and the extrapolation is our own. The atoms are at rest, so it leaves out phonons, as well as grain boundaries, surfaces, spin–orbit coupling and localisation beyond the cell.", "structures found by": "Three supercells of different shapes each had 64 Si and 128 Ni sites. In each, 6 random Si atoms were replaced by Ni. Each cell was shaken and relaxed on the learned potential PET-MAD, and PBEsol then relaxed its atoms and its cell. The disorder is frozen in, and wasn't annealed. We didn't calculate whether the crystal would hold so much, or would hold it in this form, so a real film may instead have other defects, clusters or a second phase.", "our tests": "We compared about 680 of our results with about 3 defects for each 100 sites, in PBEsol, with the dilute limit by another method and program, which they needn't match exactly. In hosts with ample carriers, about 530 defects with no spin gave a median of 0.99 times that limit, with four fifths between 0.78 and 1.22 times, and all between 0.3 and 2.5. Another 70 weak scatterers, whose limit is under 5 µΩ·cm, gave 0.8 to 2.3 times, and 34 that were run with spin 0.2 to 1.9. In semimetals and other hosts with few carriers, 46 gave 0.1 to 3.3 times. That leaves out the cases that we call unresolved and ten whose guests lay in another place, and no larger amount was compared. The functionals share these errors, so their spread is no bound on them.", "lab check": "This method narrowly passed its lab check on crystals. r²SCAN (or PBEsol, for three with moments) was off by a factor of 1.32 on average, where our limit for passing is 1.35, against the measured residual resistivities of 21 crystals with 2 to 26% of vacancies or solutes. It gave 0.6 to 1.3 times the measured value, but 3.5 times for one nitride whose perfect crystal is unstable. It put in the right order all ten pairs that differ only in amount, and whose measured values differ by over 20%. None had interstitials or exchanged atoms, and none was of NiAl, TiN, Ru, Mo, Rh or Ir.", "results": {"r²SCAN": {"the residual resistivity, in µΩ·cm": 61.4, "the same from each cell alone, µΩ·cm": [63.0, 63.1, 58.1], "the same from η of 0.2 to 0.6 eV, µΩ·cm": 72.9, "the same for the perfect crystal, which should give zero, µΩ·cm": 4.4, "states at the Fermi level, per eV and atom": 0.42, "the perfect crystal's states there": 0.46}, "PBEsol": {"the residual resistivity, in µΩ·cm": 61.5, "the same from each cell alone, µΩ·cm": [64.3, 61.8, 58.4], "the same from η of 0.2 to 0.6 eV, µΩ·cm": 73.3, "the same for the perfect crystal, which should give zero, µΩ·cm": 4.8, "states at the Fermi level, per eV and atom": 0.44, "the perfect crystal's states there": 0.49}, "LDA": {"the residual resistivity, in µΩ·cm": 60.1, "the same from each cell alone, µΩ·cm": [62.5, 60.6, 57.3], "the same from η of 0.2 to 0.6 eV, µΩ·cm": 71.9, "the same for the perfect crystal, which should give zero, µΩ·cm": 4.8, "states at the Fermi level, per eV and atom": 0.43, "the perfect crystal's states there": 0.49}}, "the methods' range, as % of their mean": 2, "the resistivity over the number of defects for each 100 of all the sites, µΩ·cm": {"r²SCAN": 20, "PBEsol": 20, "LDA": 19}, "each element's rough share of the states at the Fermi level within the atoms' spheres, in r²SCAN, %": {"Si": 5, "Ni": 95}, "the relaxed cells, in PBEsol": {"density, g/cm³": 7.77, "the perfect crystal's density, g/cm³": 7.61, "swelling over the perfect crystal with as many sites, % by volume (unsure by 0.5 points or more)": -0.2, "the largest principal strain of any cell against the perfect crystal, at equal volumes, % (unsure by up to 2 points)": 0.8, "rms move of the atoms from their sites, Å": 0.09, "shortest and typical distance from an atom of the first element to the nearest of the second, Å": {"Si–Si": [2.97, 3.1], "Si–Ni": [2.23, 2.28], "Ni–Ni": [2.33, 2.49]}}, "the first cell": {"vectors, Å": [[-9.77, -3.686, -7.054], [-9.753, 3.687, 7.03], [-0.008, 11.065, -7.045]], "atoms, Å": [["Si", -10.79, 0.93, 0.79], ["Si", -13.2, 11.98, -4.34], ["Si", -11.27, 2.76, 4.34], ["Si", -10.76, 4.62, 0.79], ["Si", -3.88, 2.76, -0.78], ["Si", -13.18, 4.62, 2.73], ["Si", -1.44, 2.78, -2.71], ["Si", -3.89, 6.44, -7.83], ["Si", -13.14, 8.29, -4.36], ["Si", -11.25, 10.15, -2.73], ["Si", -15.6, 4.67, 0.68], ["Si", -8.75, 2.75, -0.78], ["Si", -6.43, 2.71, -2.83], ["Si", -5.77, 0.88, 0.69], ["Si", -8.78, 13.83, -0.81], ["Si", -8.33, 11.98, -4.31], ["Si", -16.08, -0.92, -2.74], ["Si", -5.8, 4.55, -6.32], ["Si", -8.8, 6.45, -0.8], ["Si", -8.31, 4.6, -4.31], ["Si", -6.33, 6.46, -2.74], ["Si", -5.88, 4.62, 0.79], ["Si", -8.78, -0.91, -7.82], ["Si", -8.34, 4.6, 2.73], ["Si", -16.19, 2.82, -2.81], ["Si", -5.82, 8.33, -6.31], ["Si", -8.79, 10.15, -0.8], ["Si", -8.46, 8.3, -4.36], ["Si", -6.33, 10.14, -2.76], ["Si", -15.78, 4.61, -6.25], ["Si", -16.13, 6.43, -2.8], ["Si", -15.62, 8.28, -6.29], ["Si", -8.82, 6.48, -7.79], ["Si", -18.07, 8.31, -4.34], ["Si", -6.34, 6.45, -9.76], ["Si", -10.76, -2.77, -6.25], ["Si", -13.64, 10.13, -7.87], ["Si", -13.23, 8.3, -11.36], ["Si", -11.18, -0.9, -2.75], ["Si", -10.71, 8.28, 0.8], ["Si", -3.86, 6.45, -0.81], ["Si", -3.44, 4.6, -4.31], ["Si", -11.08, 2.75, -9.75], ["Si", -10.62, 0.96, -6.29], ["Si", -13.66, 2.79, -0.82], ["Si", -13.2, 0.94, -4.35], ["Si", -11.22, 2.77, -2.76], ["Si", -1.02, 8.3, -6.25], ["Si", -13.61, 6.45, -7.86], ["Si", -3.44, 8.29, -4.32], ["Si", -11.2, 6.45, -9.77], ["Si", -10.65, 4.56, -6.33], ["Si", -13.18, 4.61, -4.34], ["Si", -11.29, 6.45, -2.71], ["Si", -15.65, 0.92, 0.78], ["Si", -8.84, 10.13, -7.77], ["Si", -8.33, 8.32, -11.34], ["Si", -6.32, -0.89, -2.77], ["Ni", -4.05, 10.16, -7.8], ["Ni", -10.0, 11.99, -1.48], ["Ni", -14.42, 2.78, 1.44], ["Ni", -12.46, 11.97, -2.04], ["Ni", -11.97, 2.76, 2.03], ["Ni", -10.62, 12.0, -3.94], ["Ni", -4.03, -0.93, -3.12], ["Ni", -13.05, 0.93, 0.39], ["Ni", -1.65, 10.15, -7.45], ["Ni", -9.99, 4.61, 5.57], ["Ni", -4.61, 2.76, -5.49], ["Ni", -2.69, 0.95, -2.02], ["Ni", -11.95, 6.45, 2.06], ["Ni", -10.61, 4.59, 3.1], ["Ni", -4.09, 2.78, -3.07], ["Ni", -13.01, 4.6, 0.45], ["Ni", -1.61, 2.76, -0.4], ["Ni", -10.61, 8.31, -6.29], ["Ni", -10.01, 8.3, -1.49], ["Ni", -14.42, 10.14, -5.62], ["Ni", -12.47, 8.31, -2.03], ["Ni", -11.97, 10.16, -5.04], ["Ni", -10.69, 8.29, -3.92], ["Ni", -13.81, 10.13, -3.14], ["Ni", -13.0, 8.3, -6.65], ["Ni", -11.37, 10.14, -0.42], ["Ni", -8.17, 0.95, -4.24], ["Ni", -5.15, 1.0, -1.6], ["Ni", -9.5, 2.78, -5.45], ["Ni", -7.58, 0.9, -1.95], ["Ni", -7.04, 2.83, -5.12], ["Ni", -5.7, 0.9, -4.05], ["Ni", -8.97, 2.8, -3.03], ["Ni", -8.13, 0.89, -6.58], ["Ni", -6.47, 2.78, -0.44], ["Ni", -14.87, 8.29, -8.55], ["Ni", -9.54, 2.76, 1.46], ["Ni", -7.55, 11.99, -2.07], ["Ni", -7.1, 2.79, 2.05], ["Ni", -5.75, 12.0, -3.99], ["Ni", -8.97, 2.76, 3.95], ["Ni", -8.08, 0.94, 0.46], ["Ni", -16.26, 10.14, -7.49], ["Ni", -5.1, 4.61, -1.47], ["Ni", -9.51, 6.38, -5.52], ["Ni", -7.54, 4.62, -2.05], ["Ni", -7.11, 6.48, -4.98], ["Ni", -5.73, 4.61, -3.95], ["Ni", -8.98, 6.45, -3.08], ["Ni", -8.1, 4.63, -6.61], ["Ni", -6.51, 6.46, -0.46], ["Ni", -14.87, 0.92, -1.49], ["Ni", -9.52, 6.43, 1.49], ["Ni", -17.3, 0.9, -2.06], ["Ni", -7.06, 6.36, 1.97], ["Ni", -15.47, 0.92, -3.95], ["Ni", -8.93, 6.41, 3.97], ["Ni", -8.16, 4.6, 0.41], ["Ni", -16.25, 2.75, -0.47], ["Ni", -5.11, 8.3, -1.45], ["Ni", -9.52, 10.25, -5.52], ["Ni", -7.56, 8.29, -2.09], ["Ni", -7.1, 10.1, -5.0], ["Ni", -5.71, 8.29, -3.97], ["Ni", -8.97, 10.14, -3.08], ["Ni", -8.12, 8.3, -6.6], ["Ni", -6.51, 10.14, -0.48], ["Ni", -8.93, 2.76, -7.77], ["Ni", -17.91, 4.6, -4.29], ["Ni", -14.92, 4.54, -1.6], ["Ni", -9.52, 10.16, 1.49], ["Ni", -17.36, 4.61, -1.97], ["Ni", -16.82, 6.54, -5.09], ["Ni", -15.43, 4.62, -4.03], ["Ni", -8.86, 2.81, -10.14], ["Ni", -8.24, 8.3, 0.39], ["Ni", -6.55, 2.78, -7.58], ["Ni", -14.91, 8.38, -1.56], ["Ni", -9.55, 6.45, -12.62], ["Ni", -7.57, 4.63, -9.08], ["Ni", -16.86, 10.15, -5.01], ["Ni", -15.42, 8.31, -4.0], ["Ni", -8.92, 6.46, -10.15], ["Ni", -17.92, 8.31, -6.65], ["Ni", -6.53, 6.45, -7.45], ["Ni", -10.0, 8.3, -8.59], ["Ni", -4.66, 2.78, 1.46], ["Ni", -12.44, 8.31, -9.13], ["Ni", -11.99, -0.92, -5.0], ["Ni", -10.6, 8.31, -11.01], ["Ni", -13.82, -0.91, -3.12], ["Ni", -3.25, 0.94, 0.47], ["Ni", -11.39, 10.17, -7.51], ["Ni", -10.04, 0.84, -8.59], ["Ni", -4.68, 6.44, -5.56], ["Ni", -2.68, 4.64, -2.08], ["Ni", -2.21, 6.45, -4.96], ["Ni", -10.53, 8.3, 3.06], ["Ni", -4.08, 6.45, -3.1], ["Ni", -12.99, 8.31, 0.45], ["Ni", -11.38, 2.75, -7.5], ["Ni", -10.0, 0.94, -1.48], ["Ni", -14.4, 2.79, -5.64], ["Ni", -12.44, 0.93, -2.08], ["Ni", -11.97, 2.77, -5.03], ["Ni", -10.58, 0.93, -3.97], ["Ni", -13.85, 2.76, -3.13], ["Ni", -12.97, 0.92, -6.63], ["Ni", -11.38, 2.78, -0.44], ["Ni", -10.0, 4.68, -8.6], ["Ni", -4.65, 10.14, -5.49], ["Ni", -12.43, 4.57, -9.13], ["Ni", -2.21, 10.15, -4.97], ["Ni", -10.59, 4.61, -11.02], ["Ni", -4.06, 10.14, -3.08], ["Ni", -3.28, 8.28, -6.59], ["Ni", -11.36, 6.44, -7.49], ["Ni", -13.83, 6.45, -0.76], ["Ni", -10.0, 4.61, -1.47], ["Ni", -14.4, 6.41, -5.64], ["Ni", -12.46, 4.59, -2.05], ["Ni", -11.96, 6.44, -5.05], ["Ni", -10.62, 4.62, -3.96], ["Ni", -13.81, 6.46, -3.14], ["Ni", -12.96, 4.6, -6.64], ["Ni", -11.42, 6.46, -0.43], ["Ni", -5.14, 8.21, -8.57], ["Ni", -9.53, -0.94, -5.53], ["Ni", -7.56, 8.31, -9.09], ["Ni", -7.08, -0.99, -5.05], ["Ni", -15.46, 11.98, -3.97], ["Ni", -8.93, -0.92, -3.05], ["Ni", -17.93, 0.92, 0.41], ["Ni", -6.53, 10.13, -7.52]]}, "run_times": ["relaxations with the learned potential PET-MAD, and not DFT, 4 runs (192 atoms): 58 to 111 s each on 4 vCPUs (AMD EPYC).", "PBEsol test for moments, in VASP, 4 runs (192 atoms): 1,002 to 2,902 s each on 32 vCPUs (AMD EPYC, Intel Xeon).", "PBEsol relaxation, in VASP, 6 runs (192 atoms): 424 to 4,577 s each on 32 vCPUs (AMD EPYC, Intel Xeon).", "r²SCAN single point with optical matrix elements, in VASP, 6 runs (192 atoms): 2,034 to 4,846 s each on 32 vCPUs (AMD EPYC, Intel Xeon).", "PBEsol single point with optical matrix elements, in VASP, 6 runs (192 atoms): 1,201 to 2,172 s each on 32 vCPUs (AMD EPYC, Intel Xeon).", "LDA single point with optical matrix elements, in VASP, 6 runs (192 atoms): 1,294 to 2,407 s each on 32 vCPUs (AMD EPYC, Intel Xeon)."]}